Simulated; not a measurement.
{"step": "CH2CHC(O)CHCHCHC* → CH2CHC(O)CHCCHC* + H*", "face": "Ni(111)", "about": "Part of a network of reactions for the thermal atomic layer deposition of Ni on itself. The slab was cut from the crystal at rev-vdW-DF2's lattice (a = 3.497 Å), and is 6.1 Å thick, with its lowest 50% of atoms held. It's a magnet in rev-vdW-DF2, with up to 0.7 μB on an atom, and the learned potentials that proposed its structures take no spin. In rev-vdW-DF2's tests of this slab with Cl, CO and an adatom, a finer k-mesh than the energies' moved an energy of adsorption by up to 0.01 eV (0.8%), a wider cell (where the site was the same) by 0.007 eV (0.4%), and more held layers by 0.01 eV (0.6%), where the percentages are of those energies' mean size. r²SCAN+rVV10 makes the clean slab a stronger magnet than rev-vdW-DF2 does (0.81 μB an atom against 0.65), and can stand apart on it: counted from CH₄ and H₂, it puts a C atom 0.48 eV higher, against at most 0.13 on the pure metals without spin.", "method": "Plane-wave PAW DFT in our DFT code. rev-vdW-DF2 made the structures and vibrations, from starts that learned potentials proposed, and r²SCAN+rVV10, optB88-vdW and RPBE are single points on those structures. optB88-vdW is close kin to rev-vdW-DF2, so their agreement shows little, and RPBE has no dispersion, so it binds large fragments too weakly. A star marks what is adsorbed. Each fragment is alone in its cell on a clean face, where a film that grows is crowded and rough. Energies are electronic, with no zero-point energy unless they say so. The slab is Ni64, with its lowest 32 atoms held, in a cell of 0.85 nm² by 22.5 Å, with a dipole correction. Its k-mesh is 2×2 shifted for structures and 3×3 shifted for energies, which are extrapolated from a Gaussian smearing of 0.2 eV. Each energy had a search for lower electronic states. rev-vdW-DF2's also tested for a magnet, and the other methods have spin only where it found one. Wavenumbers are with the slab held still, so by the reduced mass the stretch of a bond to one of its atoms is too low, by up to about half where that atom is much the lighter. Reactants and products are each at their lowest found, and apart, from runs that aren't among those timed here. Atoms count as bonded within 1.22 times the sum of their covalent radii plus 0.1 Å, and hollows of different stacking aren't told apart.", "search": "The learned potential PET-MAD began 18 scans and 40 guesses with the bonds half made, and refined the lowest, which it also tried at 24 other places. Another learned potential climbed from 32 copies of the lowest tops. DFT tried 2 of the lowest paths, and a lower one may exist. Moves between sites and conformers are taken to be faster than the step. One calculator jumped between all these structures, which is the likely cause of any warning on its trajectory's energy.", "known_errors": ["Against 15 barriers of small molecules on Ru, Rh, Ir and NiAl, derived from measurements (three are those of functionals that match molecular beams, one of them RPBE), the mean absolute error was 0.41 eV (46% of the mean size) in rev-vdW-DF2, 0.50 (55%) in r²SCAN+rVV10, 0.35 (39%) in optB88-vdW and 0.16 (18%) in RPBE. On average rev-vdW-DF2 put the 7 from the gas 0.56 eV (77%) too low, the 5 splittings on the surface 0.29 eV (31%) too low and the 3 recombinations 0.28 eV (22%) too high. In rev-vdW-DF2, 29 differences between them of over 0.2 eV (0.87 on average) were 58% off, and 86% had the right sign. So rev-vdW-DF2 missed our pass mark (0.2 eV and 25%, with differences under 50% off and 85% right in sign). RPBE met it. Trends between faces are barely tested. No measured case had a halogen, a precursor or a large ligand, or was on Mo or a silicide.", "A random 162 steps were searched again on PET-MAD alone, about three times as hard and from another seed. In rev-vdW-DF2 its top was over 0.1 eV lower (about 14% of a typical barrier) in 24, and that much higher in 11. Only 10 of the lower ones were converged saddles that lead to the products, and those were at most 0.5 eV lower.", "As a test of the program alone, VASP made r²SCAN+rVV10 single points on the same structures for 1099 steps of smaller fragments without spin. Its barriers differed from our DFT code's by a mean 0.004 eV (0.6% of their mean size), and by at most 0.03."], "outcome": "The top is a saddle that was converged on DFT's forces, with a negative curvature along its mode. DFT relaxations from its two sides gave the structures before and after it. Those could stop at 0.05 eV/Å, so either may be a shelf and no true minimum.", "top_above_the_reactants_eV": {"rev-vdW-DF2": 0.78, "r²SCAN+rVV10": 0.82, "optB88-vdW": 0.87, "RPBE": 0.87, "range": "0.09 eV, 11% of their mean size (0.09 eV without RPBE)"}, "reaction_energy_eV": {"rev-vdW-DF2": 0.18, "r²SCAN+rVV10": 0.21, "optB88-vdW": 0.25, "RPBE": 0.25, "range": "0.07 eV, 31% of their mean size (0.07 eV without RPBE)", "signs": "agree"}, "rates": {"about": "By transition-state theory, at kT/h over the highest in free energy of the top and the two sides, with no tunnelling, diffusion or count of equivalent paths. Where two fragments meet, a constant is per site, and is to be multiplied by both coverages. The adsorbate's atoms vibrate harmonically on a rigid slab, with imaginary modes and those under 50 cm⁻¹ raised to that, which understates the entropy of what is loosely bound.", "°C": [200, 300, 400], "forward": {"rev-vdW-DF2_zero_point_change_to_the_top_eV": -0.17, "rev-vdW-DF2_prefactor_over_the_top_at_300_°C_per_s": "7.6e+12", "log10_rate_constant_per_s": {"rev-vdW-DF2": [6.3, 7.5, 8.4], "r²SCAN+rVV10": [5.8, 7.1, 8.0], "optB88-vdW": [5.3, 6.7, 7.7], "RPBE": [5.3, 6.7, 7.7], "range": [1.0, 0.8, 0.7], "range_without_RPBE": [1.0, 0.8, 0.7]}}, "backward": {"rev-vdW-DF2_zero_point_change_to_the_top_eV": -0.02, "rev-vdW-DF2_prefactor_over_the_top_at_300_°C_per_s": "1.0e+13", "log10_rate_constant_per_s": {"rev-vdW-DF2": [6.8, 7.9, 8.7], "r²SCAN+rVV10": [6.6, 7.8, 8.6], "optB88-vdW": [6.5, 7.7, 8.6], "RPBE": [6.6, 7.8, 8.6], "range": [0.3, 0.2, 0.1], "range_without_RPBE": [0.3, 0.2, 0.1]}}}, "in_rev-vdW-DF2": {"apart": {"CH2CHC(O)CHCHCHC*": "C to 3 Ni; C to 1 Ni (×5); O to 1 Ni; C to 2 Ni", "CH2CHC(O)CHCCHC*": "C to 3 Ni (×2); C to 1 Ni (×4); O to 1 Ni; C to 2 Ni", "H*": "H to 3 Ni"}, "along_the_path": {"before": {"eV_against_the_top_on_the_structures_mesh": -0.56, "parting_C4–H5_Å": 1.12, "bonded": "C to 3 Ni; C to 1 Ni (×3); C to 2 Ni (×2); O to 1 Ni"}, "top": {"eV_against_the_top_on_the_structures_mesh": 0.0, "parting_C4–H5_Å": 1.69, "bonded": "C to 3 Ni (×2); C to 1 Ni (×4); H to 1 Ni; O to 1 Ni; C to 2 Ni"}, "after": {"eV_against_the_top_on_the_structures_mesh": -0.52, "parting_C4–H5_Å": 2.81, "bonded": "C to 3 Ni (×2); C to 1 Ni (×4); H to 3 Ni; O to 1 Ni; C to 2 Ni"}}, "at_the_top": {"bonds_to_the_slab_Å": {"C1–Ni(s)": [1.83, 1.84, 1.93], "C2–Ni(s)": [2.05], "C4–Ni(s)": [1.93, 2.24, 2.26], "H5–Ni(s)": [1.5], "C6–Ni(s)": [2.04], "C8–Ni(s)": [2.22], "O9–Ni(s)": [1.93], "C10–Ni(s)": [2.0], "C12–Ni(s)": [2.08, 2.3]}, "own_bonds_Å": {"C1–C2": 1.42, "C2–C4": 1.45, "C4–C6": 1.43, "C6–C8": 1.47, "C8–O9": 1.32, "C8–C10": 1.45, "C10–C12": 1.45}, "bader_charge_e": -1.31, "bader_charges_e": {"C1": -0.43, "C2": -0.07, "C4": -0.21, "C6": -0.11, "C8": 0.63, "O9": -1.06, "C10": -0.11, "C12": -0.21}, "work_function_eV": {"clean": 5.33, "with_it": 4.56}, "d_band_centre_of_the_bonded_atoms_when_clean_eV": -1.46, "moment_of_the_cell_μB": {"clean": 41.45, "with_it": 38.18}, "largest_move_of_a_slab_atom_Å": 0.14, "wavenumbers_cm-1": "874i 82 140 186 264 299 307 334 367 400 410 419 436 493 501 514 528 577 632 648 770 805 812 834 937 1014 1069 1107 1116 1164 1171 1259 1302 1327 1349 1380 1833 2852 2967 3010 3013 3045", "structure_Å": "C1 0.00 0.00 1.20; C2 1.11 0.36 2.00; H3 1.05 1.09 2.81; C4 2.39 -0.21 1.61; H5 2.13 -1.88 1.47; C6 3.63 0.35 2.06; H7 3.62 1.25 2.69; C8 4.94 -0.32 1.96; O9 6.02 0.44 2.01; C10 5.07 -1.76 1.98; H11 4.24 -2.36 2.37; C12 6.38 -2.38 1.84; H13 6.51 -3.36 2.32; H14 7.23 -1.71 2.07; Ni(s) -0.06 -1.40 0.02; Ni(s) -1.25 0.78 0.10; Ni(s) 1.25 0.88 0.02; Ni(s) 2.44 -1.39 0.08; Ni(s) 3.69 0.81 0.07; Ni(s) 4.92 -1.39 0.02; Ni(s) 6.21 0.82 0.13; Ni(s) 6.19 -3.49 0.10; Ni(s) 7.41 -1.41 0.03"}}, "run_times": ["a search for a fragment's poses with the learned potential PET-MAD (78 atoms): 829 s on 16 vCPUs (AMD EPYC).", "a search for a step's saddles with the learned potential PET-MAD (78 atoms): 1,234 s on 16 vCPUs (Intel Xeon).", "rev-vdW-DF2 search for a saddle and its ends in our DFT code, with the learned potential PET-MAD choosing the steps (78 atoms): 1,067 s on 16 vCPUs (AMD EPYC).", "rev-vdW-DF2 relaxation of a slab in our DFT code (64 atoms): 78 s on 16 vCPUs (AMD EPYC).", "rev-vdW-DF2 single point on a slab in our DFT code, with a search for lower electronic states, 3 runs (64 to 78 atoms): 144 to 168 s each on 16 vCPUs (AMD EPYC, Intel Xeon).", "r²SCAN+rVV10 single point on a slab in our DFT code, with a search for lower electronic states, 2 runs (64 to 78 atoms): 550 to 846 s each on 16 vCPUs (Intel Xeon).", "optB88-vdW single point on a slab in our DFT code, with a search for lower electronic states, 2 runs (64 to 78 atoms): 144 to 158 s each on 16 vCPUs (AMD EPYC).", "RPBE single point on a slab in our DFT code, with a search for lower electronic states, 2 runs (64 to 78 atoms): 316 to 529 s each on 16 vCPUs (Intel Xeon).", "searches for saddles and their ends with a learned potential, and not DFT (78 atoms): 13 s on one shared H100.", "rev-vdW-DF2 force constants of an adsorbate by finite differences in our DFT code, 3 runs (78 atoms): 503 to 1,719 s each on 16 vCPUs (AMD EPYC, Intel Xeon)."]}